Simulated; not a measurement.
{"formula": "Nb2MoO8", "space_group": "P1", "property": "point defect", "of": {"defect": "Nb on Mo's site"}, "method": {"name": "r²SCAN supercell at one k-point, searched from several starting structures in PBEsol, relaxed in VASP, given its energies by single points in our DFT code, corrected for its size, and set against HSE06's band edges", "program": "VASP 6.6.1 for the supercells' structures, with our DFT code for their energies, our DFT code for the band edges and the permittivity, and pydefect 0.10.1 for the correction", "known_error": "This sort of defect wasn't checked systematically, but donors' levels deeper than 0.1 eV were 0.4 eV from measured ones on average, and anion vacancies' 0.6 eV; formation energies were 0.5 eV off for Schottky and Frenkel pairs, nearly all in halides, and a like calculation of neutral oxygen vacancies was 0.8 eV off. All those tests but the oxygen vacancies' had VASP's energies for the supercells, and not our DFT code's. The cells weren't relaxed again in our DFT code, which would usually change the energies only slightly."}, "notes": ["Charges from +3 to −1 were calculated, in a supercell of 88 atoms whose images lie 11.1 Å apart. There, at one mean-value k-point, away from Γ, VASP relaxed 16 defect structures with PBEsol, and then, with r²SCAN, the best at each charge that the defect held. A relaxation stops, often at its first step in the second functional, once it is predicted to gain under 4 meV more in the first or 8 meV in the second, and that gain is counted. One that runs out of steps may have up to 50 meV left. The size correction (after Kumagai and Oba) uses a static permittivity of 11 to 36 by axis.", "Where Nb has a partly filled d or f shell, its levels are less sure, since r²SCAN misplaces such a shell.", "Its structure at a charge of +1 isn't described here, and may differ by bonds that are broken or made. Only the nearest neighbours are listed, so longer bonds may be left out. In such a compound of Mo and Nb, HSE06's gap may be too wide as well as too narrow, and the levels' depths err with it. The edges' error also passes into the formation energies of charged states, and of those with a shallow or localised carrier.", "The remaining notes are on the crystal's structure and ground state.", "The gap in r²SCAN is typically 20 to 30% too narrow, by our tests."], "caution": "Some of these results are doubtful; see the notes after them.", "values": {"host_band_gap_eV": 3.29, "stable_charges": null, "transition_levels": [{"charges": "+2/+1", "above_valence_band_eV": null, "below_conduction_band_eV": null}, {"charges": "+1/-1", "above_valence_band_eV": null, "below_conduction_band_eV": null}], "formation_energy_with_fermi_level_at_valence_band_top_eV": {"+2": null, "+1": null, "-1": 2.65}, "formation_energy_with_fermi_level_in_mid_gap_eV": 1.0, "growth_for_these_energies": {"favours_the_defect": "most", "chemical_potentials_from_elements_at_0_K_eV": {"Nb": -7.4, "Mo": -4.98}, "in_equilibrium_with": ["the phases into which the crystal would decompose, in its place", "O₂ gas at 1000 K and 1 bar", "solid MoO₃ from the Materials Project", "solid Nb₁₂MoO₃₃ (structure by analogy)"]}, "opposite_growth": {"chemical_potentials_from_elements_at_0_K_eV": {"Nb": -7.1, "Mo": -4.62}, "in_equilibrium_with": ["the phases into which the crystal would decompose, in its place", "solid MoO₃ from the Materials Project", "solid Nb₁₂MoO₃₃ (structure by analogy)", "solid Mo₉O₂₆ from the Materials Project"], "adds_to_formation_energy_eV": 0.06}, "unpaired_electrons": {"+2": null, "+1": 0, "-1": 0}}, "structure": {"cell": {"a": 3.855, "b": 3.982, "c": 10.274, "alpha": 89.59, "beta": 79.19, "gamma": 89.85}, "sites": [["Nb", "1a", 0, 0, 0], ["Nb", "1a", 0.3686, 0.1323, 0.2625], ["Mo", "1a", 0.2764, 0.1532, 0.6317], ["O", "1a", 0.1059, 0.0658, 0.8135], ["O", "1a", 0.238, 0.5828, 0.6315], ["O", "1a", 0.2877, 0.0742, 0.4492], ["O", "1a", 0.3681, 0.5784, 0.2603], ["O", "1a", 0.4761, 0.0607, 0.0486], ["O", "1a", 0.7226, 0.0939, 0.6315], ["O", "1a", 0.8936, 0.072, 0.2135], ["O", "1a", 0.9983, 0.5542, 0.0014]], "relaxed_in": "r²SCAN", "starting_structure": "a calculated one from the Alexandria database"}, "ground_state": {"method": "r²SCAN", "program": "our DFT code", "energy_above_hull_meV_per_atom": 14, "magnetic_order": "none"}, "notes_on_the_results": {"notes": ["Aligned by the mean electrostatic potential, HSE06's valence-band top lies 0.69 eV below r²SCAN's, and its conduction-band bottom 0.30 eV above r²SCAN's, whose gap is 2.30 eV with the supercell's settings. Unless it is said below, a deep level stays put while those edges move, so its depth changes by that edge's shift.", "The formation energies and levels are from single points in our DFT code with r²SCAN, at the same k-point, on the structures that VASP relaxed: the perfect cell's and the defect's at charges of +3, +2, +1, 0 and −1, and also as the trapped hole distorts it. The elements' energies are our DFT code's too, as the chemical potentials are. The structures, the spins, the orbitals that decide which states count and the relaxation that follows a capture are VASP's. So are r²SCAN's own gap and band edges above.", "At a charge of −1, it has 5 O at 1.81 to 2.20 Å, where Mo had 5 O at 1.72 to 2.15 Å. At a charge of +2, with one unpaired electron and 90% of the atoms' spin on two O, it has 6 O at 1.85 to 2.20 Å, where Mo had 4 O at 1.72 to 1.90 Å, and lies 0.7 Å off the site, and one O atom has moved 1.3 Å off its site, and two O have formed a bond of 1.35 Å.", "These energies put the crystal 14 meV per atom above its competing phases of other formulas, which is within the functional's error, so it is taken as level with them, which narrows the chemical potentials' range or fixes them.", "The following capture's numbers are only for information, and aren't settled, since one of its two states is never stable. At a charge of 0 the defect can capture an electron from the conduction-band bottom, which frees 2.69 eV. The atoms then move, by 2.2 amu^½ Å in mass-weighted distance, and give 0.96 eV to phonons, so the emission peaks at 1.73 eV. Of that relaxation, 0.30 eV is the correction for the cell's size, mostly for the ions' polarisation beyond it. The motion and its forces are only those within the cell. By the forces that set off that motion, the phonons' mean energy is 70 meV, and so the Huang–Rhys factor is 14. That makes the band 0.61 eV wide at half its height in the cold, and 0.65 eV at 300 K. The two states' parabolas cross 0.78 eV up, which is the classical barrier to capture without light. Any error in HSE06's gap passes into these energies. This capture is at the level (0/−1), 0.60 eV above the valence-band top and 2.69 eV below the conduction-band bottom. That isn't among the levels above, since the state at a charge of 0 misses being stable by 0.36 eV where it comes nearest. In that state the hole traps itself. 56% of its orbital is on one O, with 25% in all on three more O nearby. The first O's bond to Nb, of 1.81 Å, lengthens by 0.13 Å, and its bond to Mo, of 2.11 Å, lengthens by 0.05 Å.", "The closed shell at a charge of +1 came out unstable beside a stable open one, from whose structure it wasn't started. So a lower form or spin of it may have been missed, and its energy and levels aren't settled.", "These numbers aren't settled, and are only for information. With the Fermi level at the valence-band top, the formation energy came out at 1.10 eV at a charge of +1.", "With the Fermi level at the valence-band top, the formation energy is 2.04 eV at a charge of 0. By these runs that charge is never stable.", "O₂ is taken as no richer than at 1000 K and 1 bar, and all else is at 0 K. With the Fermi level near enough to the valence-band top, or less than 0.65 eV below the conduction-band bottom, its energy is below zero, so it would form until it had pushed the Fermi level back.", "With two or more holes, this defect may have a lower structure than the search found, since two O atoms can then bond, and not every pair was tried. So the values that this is likeliest to change aren't given, and the others are for the structures that were found."]}, "run_times": {"this_property": ["Our DFT code, r²SCAN single point (11 atoms, 60 k-points): 9 s on 4 vCPUs (AMD EPYC).", "Our DFT code, HSE06 single point with band energies (11 atoms, 60 k-points, bands at 4 k-points): 82 s on 16 vCPUs (AMD EPYC).", "Our DFT code, r²SCAN single point with band energies (11 atoms, 128 k-points, bands at 4 k-points): 18 s on 4 vCPUs (AMD EPYC).", "Our DFT code, r²SCAN DFPT Γ-point phonons, permittivity and Born charges with their ground state (11 atoms, 112 k-points, further k-points of its own for the field's response): 43 s on 16 vCPUs (AMD EPYC).", "pydefect, finite-size charge corrections, 27 runs: 2 to 6 s each on 4 vCPUs, summing to 91 s.", "Our DFT code, r²SCAN single point, 7 runs (88 atoms, 1 k-point): from 42 s (charged cell) to 2.0 min (spin-polarised) on 4 vCPUs (Intel Xeon), summing to 9.1 min.", "Our DFT code, r²SCAN single point with band energies (11 atoms, 128 k-points, bands at 18 k-points): 39 s on 4 vCPUs (Intel Xeon).", "Its runs, timed or not, include those on the perfect crystal, and any on an element, but not those behind its hull of competing phases."]}}